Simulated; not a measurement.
{"formula": "Ir4AgB3", "space_group": "Pmmm", "property": "electric field gradients and quadrupole couplings", "method": {"name": "r²SCAN", "program": "dft", "known_error": "These runs use's own PAW data, which differ from the ground state's."}, "notes": ["The gradients are for atoms at rest. Vzz is the tensor's principal value of largest size. A coupling is the size of eQVzz/h, for the isotope's tabulated quadrupole moment Q (Stone, IAEA, INDC(NDS)-0833, 2021). A site's number counts its element's sites in the structure's order.", "Spin–orbit coupling is left out, which can move the gradients at and beside Ir. In our tests it moved some heavy elements' by next to nothing, and Bi's in Bi₂Se₃ by over half."], "caution": "Some of these results are doubtful; see the notes after them.", "values": {"sites": {"Ir1": {"Vzz_1e21_V_per_m2": -3.75, "asymmetry": 0.46, "Vzz_axis": "along a", "isotope": "191Ir", "quadrupole_coupling_size_MHz": 74.1, "highest_NQR_line_MHz": 38.3}, "Ir2": {"Vzz_1e21_V_per_m2": -15.6, "asymmetry": 0.95, "Vzz_axis": "along a", "isotope": "191Ir", "quadrupole_coupling_size_MHz": 307, "highest_NQR_line_MHz": 175}, "Ir3": {"Vzz_1e21_V_per_m2": 2.91, "asymmetry": 0.82, "Vzz_axis": "along a", "isotope": "191Ir", "quadrupole_coupling_size_MHz": 57.4, "highest_NQR_line_MHz": 31.8}, "Ir4": {"Vzz_1e21_V_per_m2": 17.4, "asymmetry": 0.6, "Vzz_axis": "along c", "isotope": "191Ir", "quadrupole_coupling_size_MHz": 344, "highest_NQR_line_MHz": 182}, "Ag1": {"Vzz_1e21_V_per_m2": 1.5, "asymmetry": 0.48}, "Ag2": {"Vzz_1e21_V_per_m2": 1.68, "asymmetry": 0.13}, "B1": {"Vzz_1e21_V_per_m2": -0.24, "asymmetry": 0.72, "isotope": "11B", "quadrupole_coupling_size_MHz": 0.234, "highest_NQR_line_MHz": 0.127}, "B2": {"Vzz_1e21_V_per_m2": 0.88, "asymmetry": 0.03, "isotope": "11B", "quadrupole_coupling_size_MHz": 0.867, "highest_NQR_line_MHz": 0.433}, "B3": {"Vzz_1e21_V_per_m2": 0.33, "asymmetry": 0.18, "isotope": "11B", "quadrupole_coupling_size_MHz": 0.327, "highest_NQR_line_MHz": 0.164}}}, "structure": {"cell": {"a": 2.805, "b": 2.831, "c": 24.072}, "sites": [["Ir", "2q", 0, 0, 0.3049], ["Ir", "2r", 0, 0.5, 0.4096], ["Ir", "2s", 0.5, 0, 0.1983], ["Ir", "2t", 0.5, 0.5, 0.091], ["Ag", "1a", 0, 0, 0], ["Ag", "1d", 0.5, 0, 0.5], ["B", "2q", 0, 0, 0.1251], ["B", "2r", 0, 0.5, 0.2399], ["B", "2s", 0.5, 0, 0.3732]], "relaxed_in": "r²SCAN", "starting_structure": "a calculated one, made by putting other elements into a structure from the Materials Project or the Crystallography Open Database and relaxing it with the learned potential PET-OMat"}, "ground_state": {"method": "r²SCAN", "program": "dft", "energy_above_hull_meV_per_atom": 30, "magnetic_order": "none"}, "notes_on_the_results": {"notes": ["At Ir1, a coarser mesh of k-points changes the gradient by 6%.", "At Ir2, a coarser mesh of k-points changes the gradient by 6%.", "At Ir3, a coarser mesh of k-points changes the gradient by 10%.", "By Löwdin's projections in the DFT code, Ir1's d orbitals hold 7.84 electrons, and dxy + dx²−y² − (dxz + dyz)/2 − dz² is −0.11, with z along the axis of Vzz; Ir2's d orbitals hold 7.92 electrons, and dxy + dx²−y² − (dxz + dyz)/2 − dz² is +0.12, with z along the axis of Vzz; Ir4's d orbitals hold 7.91 electrons, and dxy + dx²−y² − (dxz + dyz)/2 − dz² is −0.31, with z along the axis of Vzz. These counts move charge from anions to cations, so they compare only between sites with like neighbours, and to about 0.03 electron. A positive imbalance makes Vzz more positive, but uneven p orbitals, which aren't counted, often outweigh it.", "The gradient at Ir1, Ir2, Ir3 and Ir4 is less sure than the known error says.", "At Ag1, Ag2, B1, B2 and B3, a coarser mesh of k-points may change the gradient by up to a quarter, or by 0.04 × 10²¹ V/m² where it is small.", "Where the asymmetry is near 1, Vzz's sign and axis say little."]}, "run_times": {"this_property": ["r²SCAN single point with electric field gradients (16 atoms, 952 k-points): 2.1 min on 4 vCPUs (Intel Xeon).", "r²SCAN single point with electric field gradients on a coarser k-mesh as a check (16 atoms, 540 k-points): 80 s on 4 vCPUs (Intel Xeon).", "r²SCAN single point (16 atoms, 540 k-points): 18 s on 16 vCPUs (AMD EPYC).", "Together these used 19 vCPU-minutes."]}}